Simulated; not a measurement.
{"formula": "CaBi2O6", "space_group": "P4_2/mnm", "property": "surface energy and work function", "of": {"face": "(0 0 1)", "termination": "half a plane of CaO2, with Bi at 1.69 Å beneath it as cut"}, "method": {"name": "r²SCAN on a slab", "program": "dft", "known_error": "In our r²SCAN tests, work functions were 0.2 eV too low on average and up to 0.7 (37 faces of 16 crystals), and five elements' mean surface energies within 21% of measurement; compounds' are untested."}, "notes": ["The surface stress is rough: in our test on one face of a metal, it went from 0.8 to 1.9 N/m with the mesh and the thickness.", "The cut leaves half of one plane on each side, and a face that ends in a whole plane can have very different values.", "The cut breaks 11.9 Ca–O (2.25 to 2.30 Å) and 8.0 Bi–O (2.13 Å) bonds per nm², for the two new faces together.", "The slab is bare and stoichiometric. A learned potential (PET-OMat) chose its cut and starting positions, from which r²SCAN relaxed it. A reconstruction may have been missed, and no other thickness was tried.", "The values leave out spin–orbit coupling.", "The remaining notes are on the crystal's structure and ground state.", "The ground state's two gaps alone don't show whether spin–orbit coupling has inverted the bands."], "caution": "Some of these results are doubtful; see the notes after them.", "values": {"surface_energy_J_per_m2": 1.06, "work_function_eV": 4.54, "tensile_surface_stress_averaged_over_directions_N_per_m": -0.5, "outer_atoms_move_out_from_slab_middle_A": {"Ca": -0.08, "O": {"least": -0.81, "greatest": 0.05}}}, "structure": {"cell": {"a": 5.013, "c": 10.111}, "sites": [["Ca", "2a", 0, 0, 0], ["Bi", "4e", 0, 0, 0.3328], ["O", "4f", 0.3178, 0.3178, 0], ["O", "8j", 0.2979, 0.2979, 0.3214]], "relaxed_in": "r²SCAN", "starting_structure": "a guess, made by putting other elements into another crystal's structure, and relaxing or resizing it with learned potentials", "slab": {"atoms": 72, "thickness_A": 20.2, "surface_cell": {"a": 5.01, "b": 10.03, "gamma": 90.0}}}, "ground_state": {"method": "r²SCAN", "program": "dft", "energy_above_hull_meV_per_atom": 55, "magnetic_order": "none"}, "notes_on_the_results": {"notes": ["Relaxing forms new O–O bonds of 1.41 Å.", "It moves Ca atoms by up to 2.7 Å, so the values are of a face that has rearranged, and may no longer end as it was cut.", "The remaining notes are on the crystal's structure and ground state.", "Another structure of this formula, one built by analogy with a form of SrBi₂O₆, in space group P-31m, lies 27 meV per atom below the crystal.", "In r²SCAN, a gap as narrow as this crystal's is often half the real one, or less."]}, "run_times": {"this_property": ["The learned potential PET-OMat, first guess at the structure, which DFT may not use (18 atoms): 10 s on 4 vCPUs (AMD EPYC).", "The learned potential PET-OMat, screening and relaxations of candidate slabs, 3 runs (at most 112 atoms): from 2.2 min (1 face) to 9.8 min (13 faces) on 16 vCPUs (AMD EPYC), summing to 15 min.", "r²SCAN relaxation in a fixed cell, 4 runs (32 k-points, cell with vacuum): from 72 s (54 atoms, 9 steps) to 4.3 min (72 atoms, 9 steps) on 16 vCPUs, summing to 10 min.", "r²SCAN single point, 7 runs: from 40 s (18 atoms, 858 k-points) to 4.9 min (72 atoms, 66 k-points, cell with vacuum) on 16 vCPUs (Intel Xeon), summing to 13 min.", "r²SCAN single point with band energies, 2 runs (54 atoms, 55 k-points, bands at 18 k-points, cell with vacuum): 46 s to 2.2 min each on 16 vCPUs.", "Together these used 11 vCPU-hours.", "These runs were for 4 cuts of its faces together."]}}